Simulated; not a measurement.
{"formula": "La2AuGa", "space_group": "P2_1/m", "property": "optical response and colour of a metal", "method": {"name": "r²SCAN", "program": "dft", "known_error": "In our tests on 21 metals, its reflectance near 633 nm missed the measured one by 4 percentage points in the median, but by 19 to 28 in copper, TiN and AuAl₂, and in an earlier test by 38 in VN."}, "notes": ["The spectrum is that of independent particles, without local fields or spin–orbit coupling. The free electrons' damping isn't calculated, but taken as 0.1 eV. The transitions between bands are smeared by 0.1 eV, and their lifetimes, which would smooth peaks and dips, are left out.", "A reflectance is a flat surface's at normal incidence, and the colour is that of its mirror reflection in daylight. They and ε are means over polarisations. The film is free-standing and has that mean ε, and the sunlight is AM1.5G. The sphere is far smaller than the wavelength, and a value for a range is a mean over photon energy.", "r²SCAN puts the filled d bands of Au too high, so any transitions from them begin too low, in a true metal by some tenths of an eV. r²SCAN misplaces the f levels of La, so the transitions from or to them are unreliable.", "The lowest plasmon is taken as the first energy at which ε₁ rises through zero with an ε₂ under 2, or under 5 if that zero is sharp. The strongest peak of energy loss can lie far higher. Over 8 eV ε₁ often grazes zero, so the plasmon can be many eV wide, and another zero could have counted. Its energy hasn't been tested against measurement."], "values": {"unscreened_plasma_energy_of_free_electrons_eV": 2.45, "least_unscreened_plasma_energy_over_polarisations_eV": 2.21, "polarisation_of_plasmon_and_onset": "in the direction in which the crystal conducts best", "lowest_plasmon_eV": 12.14, "interband_onset_eV": null, "reflectance_percent": {"450 nm": 50, "550 nm": 59, "633 nm": 56, "650 nm": 55}, "permittivity_at_633_nm": {"ε1": -3.5, "ε2": 18}, "interband_ε2": {"0.5 eV": 71, "0.75 eV": 43, "1 eV": 32, "1.25 eV": 29, "1.5 eV": 22, "2 eV": 18, "3 eV": 5.6, "5 eV": 9.2}, "plasmonic_quality_−ε1/ε2_at_633_nm": 0.19, "colour_CIELAB": {"L*": 80, "a*": -4, "b*": 7, "C*": 8}, "sunlight_absorbed_by_an_opaque_piece_percent": 42, "daylight_through_a_10_nm_film_percent": 30, "width_of_hyperbolic_range_eV": 0.0, "absorption_of_a_small_sphere_in_water_um2_per_um3": {"400 to 700 nm": 27, "700 to 1350 nm": 6.1}, "mean_interband_ε2_from_800_to_2500_nm": 37}, "structure": {"cell": {"a": 6.12, "b": 4.605, "c": 8.599, "beta": 111.69}, "sites": [["La", "2e", 0.1961, 0.25, 0.4214], ["La", "2e", 0.7131, 0.25, 0.9364], ["Au", "2e", 0.1473, 0.25, 0.7899], ["Ga", "2e", 0.6232, 0.25, 0.2912]], "relaxed_in": "r²SCAN", "starting_structure": "a calculated one from the Alexandria database"}, "ground_state": {"method": "r²SCAN", "program": "dft", "energy_above_hull_meV_per_atom": 59, "magnetic_order": "none"}, "notes_on_the_results": {"notes": ["The free electrons' plasma energy is 2.45 eV (2.9 at 45° from c, 2.2 along b and 2.2 at 23° from a). The plasmon is given for light polarised in the direction in which the crystal conducts best. That polarisation's ε₁ first rises through zero at 3.18 eV, but with an ε₂ of 5.1 that is too damped to count as a plasmon. The lowest zero that is sharp, or has little loss, is the plasmon at 12.14 eV.", "Up to 8 eV, the mean ε₂ of the transitions between bands has a local peak of 9.9 at 4.8 eV. For light polarised in the direction in which the crystal conducts best, the ε₂ of the transitions between bands is already over 1 at 0.3 eV, the lowest energy that is looked at, so no onset is given. A clear window, in which it stays under 1 just above the plasmon, is looked for only where the plasmon lies under 5 eV.", "At 633 nm, depending on the polarisation, the reflectance runs from 51 to 60%, a contrast of 10 points by the unrounded values.", "Between 0.5 and 5 eV, a small sphere of it in water absorbs with its most prominent peak at 3.00 eV, where its cross-section for each volume is 50 μm² per μm³ and ε is −2.7 + 5.4i for the polarisation that absorbs most. The sphere's plasmon needs ε₁ near −3.5 and a small ε₂.", "From 4.79 eV to 5.42 eV, ε₁ is negative for one polarisation and positive for another, and that is the widest of several such stretches. But to count as hyperbolic it has to be larger in size than ε₂ in both, and no such range is 0.05 eV wide. Within that stretch it comes nearest at 4.95 eV, where ε is −2.2 + 11i along b and 1.9 + 10i at 35° from c."]}, "run_times": {"this_property": ["r²SCAN single point with independent-particle optics (8 atoms, 270 k-points, 135-point k-mesh for the optics, 165 bands, k·p interpolation between the k-points): 3.5 min on 4 vCPUs (Intel Xeon)."]}}